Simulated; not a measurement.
{"material": "amorphous Sb₃₈Ge₂₀Te₂₃Se₁₉", "nominal_atomic_percent": {"Ge": 20.0, "Sb": 38.0, "Se": 19.0, "Te": 23.0}, "how_its_cells_were_made": "A learned potential (a NEP) cooled 6 melts of about 100 atoms (starting temperature 1200 K) at 0.7 to 2.1 K/ps, under 0.3 GPa, and another, PET-MAD, annealed them. VASP, in r²SCAN+rVV10 without spin, then relaxed each glass's atoms and volume at 0 K. The melts were cooled under a load, which was chosen to bring six trial glasses near their measured densities. So fast a quench leaves more disorder than a real glass has, and the composition may really crystallise or unmix.", "cells": 6, "density": {"method": "The volume that VASP's r²SCAN+rVV10 gave after the learned potential's quench.", "known_error": "It was about 4% under the measured density in 32 chalcogenide glasses and films.", "g_per_cm3": 5.61}, "thermal_conductivity": {"method": "Calculated by the harmonic theory of Allen and Feldman, in r²SCAN+rVV10 without spin, by our plane-wave PAW DFT code. That relaxed each cell's atoms again at its volume, to 0.003 eV/Å, and found its force constants by perturbation theory, at 300 eV and Γ. They were interpolated to 4×4×4 wavevectors, with the long-ranged forces of the Born charges. Those forces are left out in cells 1, 2, 4, 5 and 6, and the levels there are smeared by 0.05 eV. A mode's diffusivity sums its couplings to the others by the heat flux, and we gave that sum's delta function a Gaussian's standard deviation of 0.31 to 0.32 meV, which is four spacings of the lower half of the modes. The modes have Bose–Einstein statistics, and the structure is frozen at every temperature. Anharmonicity, the long free paths of sound waves, any electrons' heat and a film's interfaces are left out.", "known_error": "It usually reads low, and it failed its check on changes. For about 35 chalcogenide glasses and films at room temperature, it gave a median of about 0.75 of the measured value, and 0.6 to 1.15 for eight in ten. Most bulk selenides read about 0.7, as did Ge₂Sb₂Te₅, the best-measured film, while one laboratory's films and two Te-rich glasses mostly read high. It followed the changes among bulk Ge–Ga–Se glasses, but among like tellurides it did worse than assuming none. Other temperatures are unchecked, and many such glasses soften or crystallise below 600 K.", "numerical_tests": "In tests on about ten chalcogenide cells, another k-point moved the value at 300 K by up to 4%, and the recommended 500 eV by about 1% at most. Leaving out the Born charges' forces lowered it by 2 to 6%. VASP's force constants, with our own sum, gave 7% more in one cell. Twice the atoms moved GeSe₂'s by −1 ± 3%.", "at_300_k_w_per_m_k": 0.157, "its_standard_error_over_the_cells": 0.003, "by_cell_at_300_k_w_per_m_k": {"1": 0.151, "2": 0.152, "3": 0.155, "4": 0.157, "5": 0.157, "6": 0.169}, "thermal_diffusivity_at_300_k_mm2_per_s": 0.122, "by_temperature_w_per_m_k": {"100 K": 0.146, "150 K": 0.152, "200 K": 0.155, "250 K": 0.156, "300 K": 0.157, "400 K": 0.157, "500 K": 0.158, "600 K": 0.158}, "notes_on_the_results": {"cautions": ["Cell 2: Its response to a field was very uneven, or off by over 10% by the program's estimate, so it was run again without the field."]}}, "minimum_thermal_conductivity": {"method": "Cahill and Pohl's formula, for comparison, with the speeds of sound from Voigt's averages of VASP's r²SCAN+rVV10 elastic constants. For those a learned potential proposed how the ions follow a strain.", "known_error": "It reads high. For about 35 chalcogenides, the value at 300 K was a median 1.3 times the measured one, and 1.1 to 2.1 for eight in ten. Such cells' Young's moduli average about 14% under the measured ones, so the speeds are probably a little low.", "longitudinal_and_transverse_speeds_km_per_s": [2.5, 1.38], "at_300_k_w_per_m_k": 0.29, "at_high_temperature_w_per_m_k": 0.3}, "thermodynamics": {"method": "Our harmonic sums over the same r²SCAN+rVV10 modes of our DFT code, at constant volume.", "known_error": "They weren't checked against measurements. They leave out anharmonicity, expansion, the glass transition and the configurational entropy.", "heat_capacity_j_per_g_k": {"100 K": 0.186, "150 K": 0.211, "200 K": 0.221, "250 K": 0.227, "300 K": 0.23, "400 K": 0.233, "500 K": 0.235, "600 K": 0.235}, "vibrational_entropy_at_300_k_j_per_k_and_mole_of_atoms": 45.9, "zero_point_energy_mev_per_atom": 20.9}, "vibrations": {"method": "Our sums over the same harmonic r²SCAN+rVV10 modes and Allen–Feldman diffusivities of our DFT code, with the cells pooled. A participation ratio is 1 where all atoms share a mode's energy equally.", "known_error": "They weren't checked against measurements. In four cells of various glasses, VASP's wavenumbers agreed within about 5 cm⁻¹ (root mean square). So small a cell describes the lowest band poorly, and overstates a localised mode's participation ratio.", "columns": ["per cent of the modes", "their mean diffusivity in mm²/s", "per cent of the conductivity at 300 K", "their mean participation ratio at Γ", "per cent of the infrared intensity at Γ, by the Born charges of cell 3"], "by_wavenumber_per_cm": {"0 to 20": [2.3, 0.545, 10.8, 0.43, 0.4], "20 to 40": [10.0, 0.295, 25.1, 0.47, 3.7], "40 to 60": [14.8, 0.207, 25.9, 0.48, 6.8], "60 to 80": [14.1, 0.152, 18.0, 0.47, 8.5], "80 to 100": [10.4, 0.1, 8.6, 0.36, 9.4], "100 to 120": [5.0, 0.056, 2.3, 0.19, 8.6], "120 to 140": [7.6, 0.041, 2.6, 0.19, 11.6], "140 to 160": [10.4, 0.039, 3.3, 0.21, 16.7], "160 to 180": [8.2, 0.029, 1.9, 0.16, 7.1], "180 to 200": [4.8, 0.016, 0.6, 0.08, 9.6], "200 to 220": [5.8, 0.012, 0.6, 0.08, 6.9], "220 to 240": [2.8, 0.008, 0.2, 0.05, 5.2], "240 to 260": [2.1, 0.003, 0.1, 0.04, 1.5], "260 to 280": [1.4, 0.002, 0.0, 0.03, 3.2], "280 to 300": [0.2, 0.0, 0.0, 0.03, 0.7]}}, "notes_on_the_results": {"remarks": ["1 of the 6 melts showed Bragg peaks at first, and ended amorphous only when cooled again, faster."]}, "run_times": ["r²SCAN+rVV10 relaxation, perturbation theory and Allen–Feldman sums in our DFT code, 5 runs (100 atoms): 959 to 1,139 s each on 16 vCPUs (AMD EPYC).", "r²SCAN+rVV10 relaxation, perturbation theory with a field and Allen–Feldman sums in our DFT code, 2 runs (100 atoms): 1,232 to 1,238 s each on 16 vCPUs (AMD EPYC)."]}